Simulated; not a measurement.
{"formula": "Hf6ZnSn2", "space_group": "P-62m", "property": "Mössbauer parameters", "of": {"nucleus": "119Sn"}, "method": {"name": "r²SCAN", "program": "dft", "known_error": "In our tests its isomer shifts missed 27 measured ones by 0.12 mm/s on average, and its splittings were typically a quarter off, and too large for tin(II)."}, "notes": ["The parameters are for atoms at rest. Velocities are for the γ ray of 23.87 keV. The splitting has the sign of eQVzz, for the excited level's tabulated quadrupole moment Q of −132 mb (Stone, IAEA, INDC(NDS)-0833, 2021).", "The isomer shift is against CaSnO₃ or SnO₂, from the density at the nucleus by a straight line that is fitted to the measured shifts of 27 sites. How well it ranks similar crystals hasn't been tested.", "Spin–orbit coupling is left out, which can move the gradients at and beside Hf and Sn. In our tests it moved some heavy elements' by next to nothing, and Bi's in Bi₂Se₃ by over half."], "values": {"sites": {"Sn": {"isomer_shift_mm_per_s": 1.63, "quadrupole_splitting_mm_per_s": -0.68, "Vzz_1e21_V_per_m2": 8.2, "asymmetry": 0, "Vzz_axis": "along c"}}}, "structure": {"cell": {"a": 7.669, "c": 3.75}, "sites": [["Hf", "3f", 0.3969, 0, 0], ["Hf", "3g", 0.7535, 0, 0.5], ["Zn", "1a", 0, 0, 0], ["Sn", "2d", "1/3", "2/3", 0.5]], "relaxed_in": "r²SCAN", "starting_structure": "a calculated one from the Alexandria database"}, "ground_state": {"method": "r²SCAN", "program": "dft", "energy_above_hull_meV_per_atom": 0, "magnetic_order": "none"}, "notes_on_the_results": {"notes": ["By Löwdin's projections, Sn's valence shell holds 1.28 s and 3.21 p electrons, of which the p orbital along the axis of Vzz holds 0.99 electrons, and the two across it 1.11 each on average. These counts move charge from anions to cations, so they compare only between sites with like neighbours, and to about 0.03 electron. In our tests an imbalance of under 0.2 electron followed the gradient poorly. In a few test crystals an s electron was worth about +3.6 mm/s of shift, and a p electron −0.4."]}, "run_times": {"this_property": ["r²SCAN single point with electric field gradients (9 atoms, 2,662 k-points): 38 s on 16 vCPUs (AMD EPYC).", "r²SCAN single point with electric field gradients (9 atoms, 1,377 k-points): 70 s on 4 vCPUs (AMD EPYC).", "r²SCAN single point (9 atoms, 637 k-points): 50 s on 4 vCPUs (AMD EPYC).", "Together these used 18 vCPU-minutes."]}}